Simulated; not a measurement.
{"formula": "NaTlReBr6", "space_group": "P-31c", "property": "relaxed structure and formation energy", "method": {"name": "r²SCAN+rVV10", "program": "our DFT code"}, "notes": ["A learned potential took the relaxation's first steps, and DFT finished it. No distortion of lower symmetry was looked for, except any that an order of spins or orbitals brings, so the crystal may be unstable against one.", "The values with spin–orbit coupling rest on a further run, with no atom moved and the spins started along c. All the others leave it out. In our tests on six compounds, our DFT code and VASP differed by 0.01 eV per atom on average in the coupling's effect on the formation energy.", "The hull is built from a list of measured and predicted phases of these elements, in the same method. Most of those were relaxed by a learned potential and then loosely by DFT, which in a few left the potential's cell as it was.", "In our tests the cohesive energies of 22 transition metals missed by 0.4 eV per atom on average, and a compound carries its elements' errors in proportion.", "Without spin–orbit coupling, which lowers free atoms of Tl, Pb, Bi and Po, the cohesive energy is too high.", "The formation energy is relative to bcc Na, hcp Tl, hcp Re and solid Br₂.", "Our list of phases has no other structure of this formula, so none was compared.", "Its gap is called direct or indirect in the zone of the magnetic cell, which is twice as large as the crystal's primitive cell and folds its bands.", "Without a U, the gap in r²SCAN+rVV10 of a compound with moments on an open d shell can be several times too narrow.", "With spin–orbit coupling a gap in r²SCAN+rVV10 is usually too narrow, so it needn't be nearer the real one than the gap without.", "The magnetic orders were compared without spin–orbit coupling, which is strong on Re, and can change which is lowest.", "r²SCAN+rVV10 can choose the wrong magnetic order, or give one to a crystal that really has none."], "caution": "Some of these results are doubtful; see the notes after them.", "values": {"formation_energy_eV_per_atom": -0.82, "energy_above_hull_meV_per_atom": 60, "cohesive_energy_eV_per_atom": 3.08, "band_gap_eV": 1.66, "gap_is_direct": false, "least_direct_gap_eV": 1.74, "density_g_per_cm3": 5.06, "volume_Å3_per_atom": 32.58, "magnetic_order": "antiferromagnetic", "kind_of_order_is_decided_in_this_method": true, "net_moment_μB_per_formula_unit": 0.0, "formation_energy_with_spin_orbit_eV_per_atom": -0.792, "band_gap_with_spin_orbit_eV": 1.44, "dimensions_of_bonding": 3, "is_polar": false, "nearest_neighbours_Å": {"Re–Br": 2.52, "Na–Br": 2.92, "Tl–Br": 3.22}, "neighbours": {"Na": "6 Br at 2.92 Å [NaBr₆ octahedron, angles 73 to 97°]", "Tl": "6 Br at 3.22 Å [TlBr₆ octahedron]", "Re": "6 Br at 2.52 Å [ReBr₆ octahedron, angles 88 to 94°]", "Br": "1 Re at 2.52 Å, 1 Na at 2.92 Å and 1 Tl at 3.22 Å"}, "lowest_mixture_of_other_formulas": [{"formula": "Na2ReBr6", "space_group": "R-3", "share_of_atoms": 0.5, "formation_energy_eV_per_atom": -1.037, "structure_is_from": "our own calculations"}, {"formula": "Tl2ReBr6", "space_group": "Fm-3m", "share_of_atoms": 0.5, "formation_energy_eV_per_atom": -0.724, "structure_is_from": "our own calculations"}], "energy_above_that_mixture_meV_per_atom": 60}, "structure": {"cell": {"a": 7.202, "c": 13.055}, "sites": [["Na", "2c", "1/3", "2/3", 0.25], ["Tl", "2b", 0, 0, 0], ["Re", "2d", "2/3", "1/3", 0.25], ["Br", "12i", 0.0416, 0.3913, 0.6371]], "relaxed_in": "r²SCAN+rVV10", "before_relaxation": {"source": "a calculated one from the Alexandria database", "space_group": "P-31c", "cell": {"a": 7.354, "c": 13.592}, "sites": [["Na", "2c", "1/3", "2/3", 0.25], ["Tl", "2b", 0, 0, 0], ["Re", "2d", "2/3", "1/3", 0.25], ["Br", "12i", 0.0461, 0.3934, 0.641]]}}, "notes_on_the_results": {"notes": ["Through its 6 Br, Na shares edges with 3 Re, and corners with 6 Tl. Through its 6 Br, Tl shares corners with 6 Na and 6 Re. Through its 6 Br, Re shares edges with 3 Na, and corners with 6 Tl.", "Its band edges weren't searched for again with spin–orbit coupling, so its gap with that may be too wide."], "on_the_method": {"known_error": "On compounds with a large volume per atom in our tests, it missed measured formation enthalpies by 0.06 eV per atom and volumes by 1.7% on average. Its competing phases and elements may have used any of our builds. Put on one zero, their energies agreed within 0.13 meV per atom in nine of ten, but about one magnetic run in fifty ended in another state."}}, "run_times": {"relaxation_and_ground_state": ["The learned potential PET-MAD, first guess at the structure, which DFT may not use (18 atoms): 12 s on 4 vCPUs (Intel Xeon).", "Our DFT code, r²SCAN+rVV10 single point, 7 runs (spin-polarised): from 8 s (18 atoms, 32 k-points, light settings) to 29 s (36 atoms, 16 k-points, light settings) on 16 vCPUs (Intel Xeon), summing to 2.1 min.", "Our DFT code, r²SCAN+rVV10 single point (18 atoms, 32 k-points, light settings): 13 s on 4 vCPUs (Intel Xeon).", "Our DFT code, r²SCAN+rVV10 relaxation, 4 runs (spin-polarised): from 17 s (18 atoms, 75 k-points, 2 steps) to 1.7 min (36 atoms, 54 k-points, 4 steps) on 16 vCPUs (Intel Xeon), summing to 2.8 min.", "Our DFT code, r²SCAN+rVV10 single point with band energies, 4 runs (36 atoms, spin-polarised): from 36 s (6 k-points, bands at 14 k-points) to 2.7 min (54 k-points, bands at 43 k-points) on 16 vCPUs (Intel Xeon), summing to 6.6 min.", "Our DFT code, r²SCAN+rVV10+SOC single point with band energies (36 atoms, 6 k-points, bands at 14 k-points): 2.8 min on 16 vCPUs (Intel Xeon).", "Together these used 3.8 vCPU-hours."]}}